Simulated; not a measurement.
{"formula": "Sr7CaMn5Ti3O24", "space_group": "Cm", "property": "band gap", "method": {"name": "HSE06, without phonons or spin–orbit coupling", "program": "dft", "known_error": "In our tests on 44 magnetic insulators of 3d metals, HSE06 missed the measured gap, mostly an edge of absorption, by 0.7 eV on average, and was usually too wide."}, "notes": ["Whether the gap is direct is left open, since the calculated cell is nearly 4 copies of a smaller one, whose bands it folds together.", "The remaining notes are on the crystal's structure and ground state.", "r²SCAN+U can choose the wrong magnetic order, or give one to a crystal that really has none."], "caution": "The crystal's structure or ground state is in some doubt; see the notes after the results.", "values": {"band_gap_eV": 1.8, "gap_type": null, "least_direct_gap_eV": null, "sizes_of_the_largest_moments_within_atomic_spheres_μB": {"Mn": 2.58}}, "structure": {"cell": {"a": 10.866, "b": 10.842, "c": 7.648, "beta": 90.02}, "sites": [["Sr", "2a", 0, 0, 0], ["Sr", "2a", 0.0002, 0, 0.4923], ["Sr", "2a", 0.4961, 0, 0.0009], ["Sr", "4b", 0.2487, 0.2481, 0.0004], ["Sr", "4b", 0.2484, 0.2486, 0.4928], ["Ca", "2a", 0.4959, 0, 0.4879], ["Mn", "2a", 0.2491, 0, 0.2473], ["Mn", "2a", 0.2489, 0, 0.7458], ["Mn", "2a", 0.7476, 0, 0.2474], ["Mn", "4b", 0.4982, 0.2492, 0.2473], ["Ti", "2a", 0.7476, 0, 0.7449], ["Ti", "4b", 0.498, 0.2487, 0.7451], ["O", "2a", 0.2391, 0, 0.9984], ["O", "2a", 0.2647, 0, 0.4958], ["O", "2a", 0.7639, 0, 0.4916], ["O", "2a", 0.7327, 0, 1.0024], ["O", "4b", 0.1204, 0.3774, 0.2693], ["O", "4b", 0.1215, 0.3762, 0.7291], ["O", "4b", 0.1242, 0.125, 0.2577], ["O", "4b", 0.1257, 0.1231, 0.7367], ["O", "4b", 0.3717, 0.1226, 0.7554], ["O", "4b", 0.3727, 0.3743, 0.2305], ["O", "4b", 0.3729, 0.3742, 0.7606], ["O", "4b", 0.3741, 0.1239, 0.2387], ["O", "4b", 0.4865, 0.252, 0.4918], ["O", "4b", 0.5104, 0.2464, 1.0021]], "relaxed_in": "r²SCAN+U (U = 1.7 eV on Mn and 1.4 eV on Ti)", "starting_structure": "a calculated one from the Materials Project"}, "ground_state": {"method": "r²SCAN+U", "program": "dft", "energy_above_hull_meV_per_atom": 27, "band_gap_eV": 0.78, "magnetic_order": "ferrimagnetic", "kind_of_order_is_decided_in_this_method": false}, "notes_on_the_results": {"notes": ["The remaining notes are on the crystal's structure and ground state.", "The magnetic order is undecided, since the lowest states are too close to rank with confidence.", "In rougher runs, whose k-points may differ, another magnetic order lies only 1.5 meV per Mn above the one that is given, and has a gap in r²SCAN+U that is about 0.3 eV narrower."]}, "run_times": {"this_property": ["HSE06 single point (40 atoms, 16 k-points, spin-polarised): 1.9 min on 16 vCPUs (Intel Xeon)."]}}